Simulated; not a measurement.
{"formula": "Ba2In2Bi3", "space_group": "C2/m", "property": "relaxed structure and formation energy", "method": {"name": "r²SCAN+rVV10", "program": "dft"}, "notes": ["A learned potential took the relaxation's first steps, and DFT finished it. No distortion of lower symmetry was looked for, except any that an order of spins or orbitals brings, so the crystal may be unstable against one.", "The values with spin–orbit coupling rest on a further run, with no atom moved. All the others leave it out.", "The hull is built from a list of measured and predicted phases of these elements, in the same method. Most of those were relaxed by a learned potential and then loosely by DFT, which in a few left the potential's cell as it was.", "Without spin–orbit coupling, which lowers free atoms of Tl, Pb, Bi and Po, the cohesive energy is too high.", "The states at the Fermi level are averaged over about 0.1 eV.", "A label such as Ba1 counts that element's sites, in the structure's order.", "The formation energy is relative to bcc Ba, fcc In and rhombohedral Bi.", "Our list of phases has no other structure of this formula, so none was compared."], "structure": {"cell": {"a": 17.691, "b": 4.933, "c": 14.92, "beta": 126.54}, "sites": [["Ba", "4i", 0.099, 0, 0.3372], ["Ba", "4i", 0.1452, 0, 0.0466], ["In", "4i", 0.243, 0, 0.69], ["In", "4i", 0.4321, 0, 0.3332], ["Bi", "4i", 0.1587, 0, 0.815], ["Bi", "4i", 0.3488, 0, 0.4587], ["Bi", "4i", 0.4487, 0, 0.8647]], "relaxed_in": "r²SCAN+rVV10", "before_relaxation": {"source": "a calculated one from the Alexandria database", "space_group": "C2/m", "cell": {"a": 17.956, "b": 5.047, "c": 15.038, "beta": 126.61}, "sites": [["Ba", "4i", 0.0985, 0, 0.3357], ["Ba", "4i", 0.1476, 0, 0.0499], ["In", "4i", 0.2423, 0, 0.6883], ["In", "4i", 0.432, 0, 0.3336], ["Bi", "4i", 0.1578, 0, 0.8149], ["Bi", "4i", 0.3492, 0, 0.4609], ["Bi", "4i", 0.4505, 0, 0.8679]]}}, "values": {"formation_energy_eV_per_atom": -0.699, "energy_above_hull_meV_per_atom": 20, "cohesive_energy_eV_per_atom": 3.18, "band_gap_eV": 0.0, "states_at_fermi_level_per_eV_per_atom": 0.19, "unenhanced_sommerfeld_coefficient_mJ_per_K2_per_mol_of_atoms": 0.44, "density_g_per_cm3": 7.18, "volume_Å3_per_atom": 37.36, "magnetic_order": "none", "formation_energy_with_spin_orbit_eV_per_atom": -0.693, "band_gap_with_spin_orbit_eV": 0.0, "states_at_fermi_level_with_spin_orbit_per_eV_per_atom": 0.18, "dimensions_of_bonding": 3, "is_polar": false, "nearest_neighbours_Å": {"In–Bi": 2.96, "Ba–Bi": 3.58}, "neighbours": {"Ba1": "6 Bi at 3.58 to 3.69 Å and 4 In (2 at 3.82 and 2 at 3.93 Å)", "Ba2": "7 Bi at 3.60 to 3.78 Å and 2 In at 4.02 Å", "In1": "4 Bi (1 at 2.96, 1 at 3.00 and 2 at 3.06 Å), 2 In at 3.81 Å and 4 Ba (2 at 3.93 and 2 at 4.02 Å)", "In2": "4 Bi (1 at 2.99, 2 at 3.05 and 1 at 3.21 Å), 2 In at 3.81 Å and 2 Ba at 3.82 Å", "Bi1": "3 In (1 at 3.00 and 2 at 3.05 Å) and 4 Ba (1 at 3.60, 1 at 3.69 and 2 at 3.72 Å)", "Bi2": "4 In (1 at 2.99, 2 at 3.06 and 1 at 3.21 Å) and 3 Ba (2 at 3.59 and 1 at 3.64 Å)", "Bi3": "1 In at 2.96 Å, 1 Bi at 3.30 Å and 6 Ba (2 at 3.58, 2 at 3.63 and 2 at 3.78 Å)"}, "lowest_mixture_of_other_formulas": [{"formula": "BaIn2Bi2", "space_group": "P2_1/m", "share_of_atoms": 0.536, "formation_energy_eV_per_atom": -0.538, "structure_is_by_analogy": true}, {"formula": "Ba5In2Bi6", "space_group": "Pbam", "share_of_atoms": 0.464, "formation_energy_eV_per_atom": -0.927, "structure_is_by_analogy": true}], "energy_above_that_mixture_meV_per_atom": 20}, "notes_on_the_results": {"notes": ["No moments survive from a start with parallel spins.", "It has no gap, as the valence and conduction bands overlap, by at least 0.58 eV.", "With spin–orbit coupling it has no gap, as the valence and conduction bands overlap by at least 0.50 eV. Without it there is none, as they overlap by at least 0.58 eV. The two overlaps come from different k-points, so a change in them needn't all be the coupling's."], "on_the_method": {"known_error": "On compounds with a large volume per atom in our tests, it missed measured formation enthalpies by 0.06 eV per atom and volumes by 1.7% on average. Its competing phases and elements may have used any of our builds. Put on one zero, their energies agreed within 0.13 meV per atom in nine of ten, but about one magnetic run in fifty ended in another state."}}, "run_times": {"relaxation_and_ground_state": ["The learned potential PET-MAD, first guess at the structure, which DFT may not use (14 atoms): 7 s on 4 vCPUs (AMD EPYC).", "r²SCAN+rVV10 single point (14 atoms, 20 k-points, spin-polarised): 27 s on 4 vCPUs (AMD EPYC).", "r²SCAN+rVV10 single point, 2 runs (14 atoms, 81 k-points, light settings): 9 s and 13 s (spin-polarised) on 16 vCPUs (AMD EPYC).", "r²SCAN+rVV10 relaxation, 2 runs (14 atoms): 23 s (180 k-points, 2 steps) and 43 s (108 k-points, 9 steps) on 16 vCPUs (AMD EPYC).", "r²SCAN+rVV10 single point with band energies, 3 runs (14 atoms, 108 k-points): from 15 s (bands at 26 k-points) to 57 s (bands at 156 k-points) on 16 vCPUs, summing to 90 s.", "r²SCAN+rVV10 single point with density of states (14 atoms, 36 k-points, 288-point k-mesh for the density of states): 15 s on 16 vCPUs (AMD EPYC).", "r²SCAN+rVV10+SOC single point with density of states (14 atoms, 36 k-points, 288-point k-mesh for the density of states): 61 s on 16 vCPUs (AMD EPYC).", "r²SCAN+rVV10+SOC single point with band energies (14 atoms, 36 k-points, bands at 14 k-points): 26 s on 16 vCPUs (AMD EPYC).", "Together these used 77 vCPU-minutes."]}}